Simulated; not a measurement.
{"formula": "C6H20I4N2O2Pb", "space_group": "P2_1/c", "property": "relaxed structure and formation energy", "method": {"name": "r²SCAN+rVV10", "program": "dft", "known_error": "On molecular and organic crystals with hydrogen in our tests, none with a Hubbard U, it put 14 formation energies 0.1 eV per atom below their measured enthalpies, and made volumes 5% too small, on average. Its competing phases and elements may have used any of our builds. Put on one zero, their energies agreed within 0.13 meV per atom in nine of ten, but about one magnetic run in fifty ended in another state."}, "notes": ["The values with spin–orbit coupling rest on a further run, with no atom moved. All the others leave it out.", "The hull is built from a list of measured and predicted phases of these elements, in the same method. Most of those were relaxed by a learned potential and then loosely by DFT, which in a few left the potential's cell as it was.", "Without spin–orbit coupling, which lowers free atoms of Tl, Pb, Bi and Po, the cohesive energy is too high.", "The formation energy leaves out zero-point energy, which matters with so much hydrogen, and in our tests those of compounds rich in N–H bonds lay 0.06 to 0.19 eV per atom below their measured enthalpies.", "An organic compound can lie far above the hull and still keep, since its bonds change only over high barriers.", "The groups are judged by their atoms' distances, and leave out bonds to metals.", "A label such as H1 counts that element's sites, in the structure's order.", "The formation energy is relative to N₂ molecules, H₂ molecules, fcc Pb, graphite, O₂ molecules and solid I₂.", "Our list of phases has no other structure of this formula, so none was compared.", "The gap in r²SCAN+rVV10 is typically 20 to 30% too narrow, by our tests.", "With spin–orbit coupling a gap in r²SCAN+rVV10 is usually too narrow, so it needn't be nearer the real one than the gap without."], "caution": "Some of these results are doubtful; see the notes after them.", "values": {"formation_energy_eV_per_atom": -0.414, "energy_above_hull_meV_per_atom": 76, "cohesive_energy_eV_per_atom": 3.76, "band_gap_eV": 2.25, "gap_is_direct": false, "least_direct_gap_eV": 2.27, "density_g_per_cm3": 3.28, "volume_Å3_per_atom": 12.54, "magnetic_order": "none", "formation_energy_with_spin_orbit_eV_per_atom": -0.406, "band_gap_with_spin_orbit_eV": 1.38, "least_direct_gap_with_spin_orbit_eV": 1.38, "covalent_groups_of_non_metals_per_formula_unit": {"C3H10NO": 2}, "dimensions_of_bonding": 2, "is_polar": false, "nearest_neighbours_Å": {"H–O": 0.97, "N–H": 1.03, "H–C": 1.09, "H–I": 2.56, "Pb–I": 3.17}, "neighbours": {"N": "3 H (2 at 1.03 and 1 at 1.04 Å) and 1 C at 1.49 Å", "H1": "1 N at 1.03 Å, facing 1 I at 2.74 Å (N–H···I 162°)", "H2, H4, H6, H7, H8 and H9": "1 C at 1.09 to 1.10 Å", "H3": "1 N at 1.03 Å, facing 1 I at 2.77 Å (N–H···I 131°)", "H5": "1 N at 1.04 Å, facing 1 O at 1.77 Å (N–H···O 161°)", "H10": "1 O at 0.97 Å, facing 1 I at 2.56 Å (O–H···I 160°)", "Pb": "6 I (2 at 3.17, 2 at 3.26 and 2 at 3.27 Å) [PbI₆ octahedron, angles 85 to 95°]", "C1": "2 H at 1.09 Å (108° apart), 1 N at 1.49 Å and 1 C at 1.51 Å (N–C–C 110°)", "C2": "2 H at 1.09 and 1.10 Å (108° apart) and 2 C at 1.51 Å (C–C–C 112°)", "C3": "2 H at 1.09 Å (109° apart), 1 O at 1.43 Å and 1 C at 1.51 Å (O–C–C 112°)", "O": "1 H at 0.97 Å and 1 C at 1.43 Å", "I1": "1 H at 2.74 Å (bonded to another atom) and 2 Pb at 3.26 and 3.27 Å (Pb–I–Pb 161°)", "I2": "1 H at 2.56 Å (bonded to another atom) and 1 Pb at 3.17 Å"}, "lowest_mixture_of_other_formulas": [{"formula": "NH4I", "space_group": "P4/nmm", "share_of_atoms": 0.343, "formation_energy_eV_per_atom": -0.499, "structure_is_from": "the Materials Project"}, {"formula": "CH4", "space_group": "I-43m", "share_of_atoms": 0.286, "formation_energy_eV_per_atom": -0.258, "structure_is_from": "the Materials Project"}, {"formula": "H2O", "space_group": "R-3", "share_of_atoms": 0.171, "formation_energy_eV_per_atom": -1.067, "structure_is_from": "the Materials Project"}, {"formula": "C", "share_of_atoms": 0.114}, {"formula": "PbI2", "space_group": "P6_3mc", "share_of_atoms": 0.086, "formation_energy_eV_per_atom": -0.732, "structure_is_from": "the Materials Project"}], "energy_above_that_mixture_meV_per_atom": 76}, "measured": ["Measured at 173 K: a = 10.631 Å, b = 9.199 Å, c = 9.207 Å and β = 93.06° (Lemmerer and Billing, CrystEngComm, 2009; COD 7212002). The relaxed volume is 2.4% smaller. In the measured cell, the relaxed fractional coordinates put every atom but H within 0.08 Å of its measured place, and every H within 0.22 Å. A measured place of H is often rough, above all where it was found with X-rays, which hardly see H and put it too near the atom that it is bonded to.", "Measured: volume 12.84 Å³/atom (173 K, diffraction)."], "structure": {"cell": {"a": 10.587, "b": 9.159, "c": 9.081, "beta": 94.34}, "sites": [["N", "4e", 0.2559, 0.0645, 0.6044], ["H", "4e", 0.2009, -0.0063, 0.6597], ["H", "4e", 0.1953, 0.5099, 0.8918], ["H", "4e", 0.2096, 0.1627, 0.5924], ["H", "4e", 0.2918, 0.7216, 0.0221], ["H", "4e", 0.3406, 0.0843, 0.6672], ["H", "4e", 0.3203, 0.7059, 0.7533], ["H", "4e", 0.3405, 0.0862, 0.4055], ["H", "4e", 0.436, 0.6268, 0.0608], ["H", "4e", 0.4404, 0.6936, 0.3553], ["H", "4e", 0.46, 0.5564, 0.6939], ["Pb", "2a", 0, 0, 0], ["C", "4e", 0.2848, 0.0038, 0.4581], ["C", "4e", 0.3549, 0.6396, 0.9796], ["C", "4e", 0.4, 0.6976, 0.8365], ["O", "4e", 0.4959, 0.6064, 0.7819], ["I", "4e", 0.0274, 0.7157, 0.2183], ["I", "4e", 0.2952, 0.0649, 0.0134]], "relaxed_in": "r²SCAN+rVV10", "before_relaxation": {"source": "a measured one from the Crystallography Open Database", "space_group": "P2_1/c", "cell": {"a": 10.631, "b": 9.199, "c": 9.207, "beta": 93.06}, "sites": [["N", "4e", 0.2541, 0.0669, 0.6024], ["H", "4e", 0.2043, 0.0032, 0.6485], ["H", "4e", 0.2048, 0.5083, 0.8986], ["H", "4e", 0.213, 0.1531, 0.5897], ["H", "4e", 0.2965, 0.7095, 0.0184], ["H", "4e", 0.3269, 0.0813, 0.6572], ["H", "4e", 0.3281, 0.6955, 0.7603], ["H", "4e", 0.3365, 0.0768, 0.4074], ["H", "4e", 0.4263, 0.6234, 0.0478], ["H", "4e", 0.4325, 0.7077, 0.3472], ["H", "4e", 0.4765, 0.5689, 0.6998], ["Pb", "2a", 0, 0, 0], ["C", "4e", 0.2838, 0.0068, 0.4586], ["C", "4e", 0.3533, 0.6365, 0.9777], ["C", "4e", 0.3993, 0.6923, 0.834], ["O", "4e", 0.497, 0.5987, 0.784], ["I", "4e", 0.0268, 0.7209, 0.2239], ["I", "4e", 0.2928, 0.0631, 0.0097]]}}, "notes_on_the_results": {"notes": ["DFT reaches this structure both by itself and after a learned potential has taken the relaxation's first steps. No distortion of lower symmetry was looked for, except any that an order of spins or orbitals brings, so the crystal may be unstable against one.", "Through its 6 I, Pb shares corners with 4 Pb (Pb–I–Pb 161°). That count leaves out N, C and O.", "The strongest bonds, judged by their lengths, form layers and separate C₃H₁₀ON groups, and the shortest contact between those is H–O at 1.77 Å. That joins two of one kind of part, and not parts of different kinds. Between atoms other than H it is N–O at 2.78 Å.", "The relaxed crystal is itself among the listed phases, and the Materials Project or the COD lists a sample in its space group.", "No moments survive from a start with parallel spins.", "The band gap is indirect, from the zone-boundary point k = (0.5, 0, 0) to Γ. At their nearest, the two edges' k-points lie 0.30 Å⁻¹ apart. The least direct gap lies at the zone-boundary point k = (0.5, 0, 0). Here k is in the reciprocal axes of the conventional cell.", "Its band edges weren't searched for again with spin–orbit coupling, so its gap with that may be too wide."]}, "run_times": {"relaxation_and_ground_state": ["The learned potential PET-MAD, first guess at the structure, which DFT may not use (70 atoms): 28 s on 4 vCPUs (AMD EPYC).", "r²SCAN+rVV10 single point, 3 runs (70 atoms): from 11 s (8 k-points) to 20 s (12 k-points, spin-polarised) on 16 vCPUs (AMD EPYC), summing to 48 s.", "r²SCAN+rVV10 relaxation, 3 runs (70 atoms): from 27 s (8 k-points, 9 steps) to 54 s (12 k-points, 12 steps) on 16 vCPUs (AMD EPYC), summing to 1.9 min.", "r²SCAN+rVV10 single point with band energies, 4 runs (70 atoms, 12 k-points): from 13 s (bands at 6 k-points) to 47 s (bands at 59 k-points) on 16 vCPUs (AMD EPYC), summing to 98 s.", "r²SCAN+rVV10+SOC single point with band energies (70 atoms, 8 k-points, bands at 13 k-points): 38 s on 16 vCPUs (AMD EPYC).", "Together these used 82 vCPU-minutes."]}}